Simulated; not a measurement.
{"series": "Ions by the loss of Cl from MoCpₙCl2, in the gas", "what_changes": "the number of Cp ligands, n", "about": "These values are gathered from the members' own records, and the series may have further members that aren't given here. A pair of members is compared in the methods that have both. The methods disagree on it if two put it in opposite orders, each by more than any stated margin, and it's otherwise too close to tell if one is within that margin. Signs are counted likewise. A percentage is null where the mean size is within the margin. Agreement between methods doesn't show that they're right.", "quantities": [{"quantity": "the threshold at 0 K of dissociative attachment, with the electron on what is lost, in eV", "methods_and_checks": ["A threshold is the least energy that an electron has to bring for the parts at rest, with no barrier or resonance calculated, and a negative one means that the step gives out energy. Single points in PySCF, in a triple-zeta basis with diffuse functions (quadruple zeta for CCSD(T)), on ωB97X-D3(BJ) structures, with a shared spin–orbit shift and, unless the value is vertical, zero-point energy. A member may never have been made. Each ion has the lowest form that any start reached. Other isomers weren't searched for, and may lie lower. Thresholds of attachment aren't checked against measurements."], "members": [{"member": "e⁻ + MoCl2 → MoCl + Cl⁻", "ωB97M-V": 0.35, "PBE0-D3(BJ)": 0.38, "r²SCAN-D4": 0.39, "B2GP-PLYP-D3(BJ)": 0.44, "CCSD(T)": 0.39}, {"member": "e⁻ + MoCpCl2 → MoCpCl + Cl⁻", "ωB97M-V": 0.31, "PBE0-D3(BJ)": 0.39, "r²SCAN-D4": 0.46, "B2GP-PLYP-D3(BJ)": 0.28, "CCSD(T)": 0.31}, {"member": "e⁻ + MoCp2Cl2 → MoCp2Cl + Cl⁻", "ωB97M-V": -0.76, "PBE0-D3(BJ)": -0.65, "r²SCAN-D4": -0.62, "B2GP-PLYP-D3(BJ)": -0.44}], "agreement": {"margin": 0.05, "all methods": {"on_each_member's_sign": {"agree": 3, "disagree": 0}, "on_each_pair's_order": {"agree": 2, "disagree": 1}}, "PBE0-D3(BJ) against ωB97M-V": {"on_each_member's_sign": {"agree": 3, "disagree": 0}, "on_each_pair's_order": {"agree": 2, "disagree": 0, "too_close_to_tell": 1}, "mean_difference": 0.0733, "mean_absolute_difference_as_percent_of_the_mean_size": 15.5, "mean_absolute_difference_in_changes_between_members_as_percent_of_their_mean_size": 7.2}, "r²SCAN-D4 against ωB97M-V": {"on_each_member's_sign": {"agree": 3, "disagree": 0}, "on_each_pair's_order": {"agree": 2, "disagree": 0, "too_close_to_tell": 1}, "mean_difference": 0.11, "mean_absolute_difference_as_percent_of_the_mean_size": 23.2, "mean_absolute_difference_in_changes_between_members_as_percent_of_their_mean_size": 9.9}, "B2GP-PLYP-D3(BJ) against ωB97M-V": {"on_each_member's_sign": {"agree": 3, "disagree": 0}, "on_each_pair's_order": {"agree": 2, "disagree": 0, "too_close_to_tell": 1}, "mean_difference": 0.127, "mean_absolute_difference_as_percent_of_the_mean_size": 31.0, "mean_absolute_difference_in_changes_between_members_as_percent_of_their_mean_size": 31.5}, "CCSD(T) against ωB97M-V": {"on_each_member's_sign": {"agree": 2, "disagree": 0}, "on_each_pair's_order": {"agree": 0, "disagree": 0, "too_close_to_tell": 1}, "mean_difference": 0.02, "mean_absolute_difference_as_percent_of_the_mean_size": 6.1, "mean_absolute_difference_in_changes_between_members_as_percent_of_their_mean_size": null}}}, {"quantity": "the threshold at 0 K of dissociative ionisation, in eV", "methods_and_checks": ["A threshold is the least energy that an electron has to bring for the parts at rest, with no barrier or resonance calculated, and a negative one means that the step gives out energy. Single points in PySCF, in a triple-zeta basis with diffuse functions (quadruple zeta for CCSD(T)), on ωB97X-D3(BJ) structures, with a shared spin–orbit shift and, unless the value is vertical, zero-point energy. A member may never have been made. Each ion has the lowest form that any start reached. Other isomers weren't searched for, and may lie lower. The check that follows covers only the members that are marked as within it. On 16 measured thresholds of dissociative ionisation (of halomethanes, three hydrides and three carbonyls), ωB97M-V is off by a mean of 0.25 eV (2.1%), which passes the limit of 3% that was set beforehand, as do its trends."], "members": [{"member": "e⁻ + MoCl2 → MoCl⁺ + Cl + 2 e⁻", "ωB97M-V": 11.93, "PBE0-D3(BJ)": 12.03, "r²SCAN-D4": 12.27, "B2GP-PLYP-D3(BJ)": 11.99, "CCSD(T)": 12.06}, {"member": "e⁻ + MoCpCl2 → MoCpCl⁺ + Cl + 2 e⁻", "ωB97M-V": 10.54, "PBE0-D3(BJ)": 10.41, "r²SCAN-D4": 10.51, "B2GP-PLYP-D3(BJ)": 10.37, "CCSD(T)": 10.45}, {"member": "e⁻ + MoCp2Cl2 → MoCp2Cl⁺ + Cl + 2 e⁻", "note": "The methods disagree on the spin of MoCp2Cl⁺: the triplet is lower in PBE0-D3(BJ) and r²SCAN-D4, by up to 0.03 eV. The relaxed MoCp2Cl⁺ is taken as the singlet in every method.", "ωB97M-V": 9.11, "PBE0-D3(BJ)": 9.12, "r²SCAN-D4": 9.17, "B2GP-PLYP-D3(BJ)": 9.14}], "agreement": {"margin": 0.05, "all methods": {"on_each_member's_sign": {"agree": 3, "disagree": 0}, "on_each_pair's_order": {"agree": 3, "disagree": 0}}, "PBE0-D3(BJ) against ωB97M-V": {"on_each_member's_sign": {"agree": 3, "disagree": 0}, "on_each_pair's_order": {"agree": 3, "disagree": 0}, "mean_difference": -0.00667, "mean_absolute_difference_as_percent_of_the_mean_size": 0.8, "mean_absolute_difference_in_changes_between_members_as_percent_of_their_mean_size": 8.2}, "r²SCAN-D4 against ωB97M-V": {"on_each_member's_sign": {"agree": 3, "disagree": 0}, "on_each_pair's_order": {"agree": 3, "disagree": 0}, "mean_difference": 0.123, "mean_absolute_difference_as_percent_of_the_mean_size": 1.4, "mean_absolute_difference_in_changes_between_members_as_percent_of_their_mean_size": 13.1}, "B2GP-PLYP-D3(BJ) against ωB97M-V": {"on_each_member's_sign": {"agree": 3, "disagree": 0}, "on_each_pair's_order": {"agree": 3, "disagree": 0}, "mean_difference": -0.0267, "mean_absolute_difference_as_percent_of_the_mean_size": 0.8, "mean_absolute_difference_in_changes_between_members_as_percent_of_their_mean_size": 8.2}, "CCSD(T) against ωB97M-V": {"on_each_member's_sign": {"agree": 2, "disagree": 0}, "on_each_pair's_order": {"agree": 1, "disagree": 0}, "mean_difference": 0.02, "mean_absolute_difference_as_percent_of_the_mean_size": 1.0, "mean_absolute_difference_in_changes_between_members_as_percent_of_their_mean_size": 15.8}}}, {"quantity": "the threshold at 0 K of dissociative attachment, with the electron on what remains, in eV", "methods_and_checks": ["A threshold is the least energy that an electron has to bring for the parts at rest, with no barrier or resonance calculated, and a negative one means that the step gives out energy. Single points in PySCF, in a triple-zeta basis with diffuse functions (quadruple zeta for CCSD(T)), on ωB97X-D3(BJ) structures, with a shared spin–orbit shift and, unless the value is vertical, zero-point energy. A member may never have been made. Each ion has the lowest form that any start reached. Other isomers weren't searched for, and may lie lower. Thresholds of attachment aren't checked against measurements."], "members": [{"member": "e⁻ + MoCl2 → MoCl⁻ + Cl", "note": "The quintet of MoCl⁻ lies too close to its septet to be sure of its spin.", "ωB97M-V": 2.82, "PBE0-D3(BJ)": 2.76, "r²SCAN-D4": 2.79, "B2GP-PLYP-D3(BJ)": 2.88, "CCSD(T)": 2.69}, {"member": "e⁻ + MoCpCl2 → MoCpCl⁻ + Cl", "ωB97M-V": 2.98, "PBE0-D3(BJ)": 3.17, "r²SCAN-D4": 3.29, "B2GP-PLYP-D3(BJ)": 2.79, "CCSD(T)": 2.81}, {"member": "e⁻ + MoCp2Cl2 → MoCp2Cl⁻ + Cl", "ωB97M-V": 1.79, "PBE0-D3(BJ)": 1.84, "r²SCAN-D4": 1.91, "B2GP-PLYP-D3(BJ)": 1.87}], "agreement": {"margin": 0.05, "all methods": {"on_each_member's_sign": {"agree": 3, "disagree": 0}, "on_each_pair's_order": {"agree": 2, "disagree": 1}}, "PBE0-D3(BJ) against ωB97M-V": {"on_each_member's_sign": {"agree": 3, "disagree": 0}, "on_each_pair's_order": {"agree": 3, "disagree": 0}, "mean_difference": 0.06, "mean_absolute_difference_as_percent_of_the_mean_size": 4.0, "mean_absolute_difference_in_changes_between_members_as_percent_of_their_mean_size": 21.0}, "r²SCAN-D4 against ωB97M-V": {"on_each_member's_sign": {"agree": 3, "disagree": 0}, "on_each_pair's_order": {"agree": 3, "disagree": 0}, "mean_difference": 0.133, "mean_absolute_difference_as_percent_of_the_mean_size": 6.1, "mean_absolute_difference_in_changes_between_members_as_percent_of_their_mean_size": 28.6}, "B2GP-PLYP-D3(BJ) against ωB97M-V": {"on_each_member's_sign": {"agree": 3, "disagree": 0}, "on_each_pair's_order": {"agree": 2, "disagree": 1}, "mean_difference": -0.0167, "mean_absolute_difference_as_percent_of_the_mean_size": 4.3, "mean_absolute_difference_in_changes_between_members_as_percent_of_their_mean_size": 22.7}, "CCSD(T) against ωB97M-V": {"on_each_member's_sign": {"agree": 2, "disagree": 0}, "on_each_pair's_order": {"agree": 1, "disagree": 0}, "mean_difference": -0.15, "mean_absolute_difference_as_percent_of_the_mean_size": 5.2, "mean_absolute_difference_in_changes_between_members_as_percent_of_their_mean_size": 25.0}}}]}